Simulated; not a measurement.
{"formula": "NiPtO2", "space_group": "R-3m", "property": "magnetic moments under pressure", "method": {"name": "r²SCAN+U (U = 2.4 eV on Ni), from cells of slightly less and more volume with the shape and atoms relaxed, at 0 K", "program": "dft", "known_error": "In our tests of r²SCAN on three strongly magnetic metals, the net moment's fall with pressure was within 12% of the measured one in two of them, but three times too small in YFe₂, and in 29 crystals whose d ln m/d ln V was 1 or more, another meta-GGA found no magnetic order in half, and typically differed by a factor of two in the rest."}, "notes": ["The values leave out spin–orbit coupling.", "The remaining notes are on the crystal's structure and ground state.", "r²SCAN+U can choose the wrong magnetic order, or give one to a crystal that really has none."], "caution": "The crystal's structure or ground state is in some doubt; see the notes after the results.", "structure": {"cell": {"a": 2.886, "c": 18.018}, "sites": [["Ni", "3a", 0, 0, 0], ["Pt", "3b", 0, 0, 0.5], ["O", "6c", 0, 0, 0.3918]], "relaxed_in": "r²SCAN+U (U = 2.4 eV on Ni)", "starting_structure": "a calculated one from the Materials Project"}, "values": {"log_moment_slope_with_log_volume": 1.36, "hydrostatic_bulk_modulus_GPa": 186}, "ground_state": {"method": "r²SCAN+U", "program": "dft", "energy_above_hull_meV_per_atom": 2, "magnetic_order": "ferromagnetic"}, "notes_on_the_results": {"notes": ["With 2% less and more volume (steps of 0.02 in ln V), and the shape and atoms relaxed, in the same magnetic order, the pressure changes by +3.92 and −3.50 GPa, which is a bulk modulus of 186 GPa. Each 1% of volume changes a by 0.45% and c by 0.10%.", "The integral of the spin density's size, which is 0.48 μB per atom, changes by −2.58% when squeezed and by +2.84% when stretched, so d ln m/d ln V is 1.36. The net moment changes by +0.009 and −0.015 μB per formula unit.", "The remaining notes are on the crystal's structure and ground state.", "The crystal comes out as a metal with its U, which suits insulators: a U favours moments, and an order of charges or orbitals that would open a gap can be missed."]}, "run_times": {"this_property": ["r²SCAN+U relaxation in a fixed cell, 5 runs (4 atoms, 6,125 k-points, spin-polarised): from 17 s to 36 s (both of those: 3 steps) on 16 vCPUs (Intel Xeon), summing to 2.0 min."]}}